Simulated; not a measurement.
{"formula": "AgInAl4Te8", "space_group": "C2", "property": "large polarons", "method": {"name": "r²SCAN+rVV10, by Fröhlich's model and Feynman's solution of it, from the band masses, the Born charges and the vibrations at Γ, with the response to a field in r²SCAN", "program": "dft", "known_error": "In our tests on six simple semiconductors and halides, the electrons' coupling lay within 20% of the value that follows from measurements in five (listed by Devreese, arXiv:cond-mat/0004497) and was half of it in CuCl (whose measured phonon we took from memory), and holes, edges of d or f bands and compounds of Pb, Bi or Po weren't tested."}, "notes": ["Spin–orbit coupling is left out. Where an edge is made of the levels of In or Te, other than s levels, it can change that carrier's mass severalfold, and the other values change with the mass.", "Masses are in electron masses, at the polar phonons' energy from each band edge, and α is the Fröhlich coupling. The model leaves out short-range forces, which can trap a carrier whatever its α.", "Here k is in the reciprocal vectors of the cell that is given.", "The remaining notes are on the crystal's structure and ground state.", "r²SCAN+rVV10 puts Cu's and Ag's filled d levels too high, so such a compound's gap is typically 0.6 to 1.1 eV too narrow, and can close.", "With spin–orbit coupling a gap in r²SCAN+rVV10 is usually too narrow, so it needn't be nearer the real one than the gap without."], "caution": "Some of these results are doubtful; see the notes after them.", "values": {"electron_frohlich_coupling": null, "electron_polaron_binding_meV": null, "electron_polaron_mass_m_e": null, "hole_frohlich_coupling": 0.57, "hole_polaron_binding_meV": 15, "hole_polaron_mass_m_e": 0.71, "mean_longitudinal_polar_phonon_meV": 26}, "structure": {"cell": {"a": 8.695, "b": 11.82, "c": 8.694, "beta": 90.23}, "sites": [["Ag", "2a", 0, 0, 0], ["In", "2b", 0, 0.5066, 0.5], ["Al", "2a", 0, 0.5156, 0], ["Al", "2b", 0, 0.9905, 0.5], ["Al", "4c", 0.2397, 0.7537, 0.2458], ["Te", "4c", 0.007, 0.3678, 0.2355], ["Te", "4c", 0.0167, 0.8642, 0.7416], ["Te", "4c", 0.2315, 0.1399, 0.4889], ["Te", "4c", 0.2447, 0.6399, 0.9903]], "relaxed_in": "r²SCAN+rVV10", "starting_structure": "a calculated one from the Materials Project"}, "ground_state": {"method": "r²SCAN+rVV10", "program": "dft", "energy_above_hull_meV_per_atom": 0, "magnetic_order": "none"}, "notes_on_the_results": {"notes": ["ε∞ is 7.79 and ε₀ is 10.2, and 1/ε∞ − 1/ε₀, as a mean over directions, is 0.0301. The longitudinal polar modes that screen most lie between 7 and 43 meV. One mean stands for them only roughly.", "Electrons, at the zone-boundary point k = (0, 1, 0): the conductivity mass is 0.26, and α uses ⟨√m⟩² = 0.26. Summed over the polar modes, α is 0.37, and with a mean phonon of 26 meV the length √(ħ/2mω) is 24.0 Å. The polaron is bound by 9.6 meV, and its mass is 0.27. None of these numbers for the electrons counts as a value, since in r²SCAN+rVV10 another valley at Γ, or a flat stretch of the band, lies within 0.05 eV of their edge, and the model leaves that out.", "Holes, at Γ: the conductivity mass is 0.63, and α uses ⟨√m⟩² = 0.61. Summed over the polar modes, α is 0.57, and with a mean phonon of 26 meV the length √(ħ/2mω) is 15.5 Å. The polaron is bound by 14.9 meV, and its mass is 0.71. With the band's anisotropy, the coupling adds to the polaron's mass, to first order, as α = 0.71 would in a round band. By direction and band, the masses run from about 0.21 to 3.8 or more, so one mass stands for them only roughly. At 0.36 Å⁻¹ from this edge the band is still within 0.05 eV of it, so these carriers' values are rough.", "Each band within 0.12 eV of an edge is calculated out to 0.4 Å⁻¹ from it, and interpolated smoothly between the calculated directions. The conductivity mass is from the carriers' mean squared speed in those bands, by Boltzmann's weights. Their kT is set to two fifths of the phonons' energy, so that a parabolic band's current would be carried at that energy.", "For the coupling and the range of masses, a band is taken as a parabola in each direction, which understates α and the polaron's mass where it flattens further out. Where it doesn't reach the phonons' energy, the parabola is fitted where it comes nearest to that, and is rough. In the coupling, a split-off band counts by its Boltzmann factor at 300 K, or is left out if it's over 0.04 eV away and flat in some direction. A polaron's mass is the conductivity mass times the factor that Feynman's whole solution gives for the ellipsoid that best fits its band.", "With so narrow a calculated gap, ε∞ and a light band's mass can be far off, and the polarons' values with them."]}, "run_times": {"this_property": ["r²SCAN+rVV10 finite-difference Γ-point phonons with their ground state (14 atoms, 63 k-points): 6.9 min on 16 vCPUs (Intel Xeon).", "r²SCAN DFPT permittivity and Born charges with their ground state (14 atoms, 63 k-points, 84-point k-mesh for the density and further k-points of its own for the field's response): 14 min on 4 vCPUs (Intel Xeon).", "r²SCAN+rVV10 single point with band energies, 7 runs (14 atoms, 63 k-points): from 7 s (bands at 5 k-points) to 45 s (bands at 105 k-points) on 16 vCPUs, summing to 2.5 min.", "r²SCAN+rVV10 single point with band energies, 4 runs (14 atoms, 63 k-points): from 38 s (bands at 10 k-points) to 8.0 min (bands at 169 k-points) on 4 vCPUs (Intel Xeon), summing to 10 min.", "Together these used 4.1 vCPU-hours."]}}